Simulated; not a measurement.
{"formula": "SiP", "space_group": "Cmc2_1", "property": "relaxed structure and ground state", "method": {"name": "MS2", "program": "VASP 6.6.1", "in_general": "The crystal is relaxed with density functional theory in VASP, a plane-wave PAW code, using MS2, a meta-GGA functional, with spin. DFT starts from a learned potential's guess (PET-MAD or PET-OMat) where that lies near the starting structure, and from the starting structure too where the guess goes far. A few collinear magnetic orders are tried wherever a moment survives, and the relaxation keeps the starting symmetry unless such an order lowers it. All this is at 0 K, for perfectly ordered crystals, without zero-point energy, spin–orbit coupling, a Hubbard U or long-range dispersion forces. VASP gives the energies, forces and stresses, and our own optimiser moves the atoms and the cell, with the stress corrected for the finite cutoff. In our tests, runs on one structure settled in states up to 0.17 eV per atom apart, and volumes were up to 8% too small."}, "structure": {"cell": {"a": 3.511, "b": 20.483, "c": 14.925}, "sites": [["Si", "4a", 0, 0.0594, 0], ["Si", "4a", 0, 0.1701, 0.0386], ["Si", "4a", 0, 0.2024, 0.6047], ["Si", "4a", 0, 0.2056, 0.4486], ["Si", "4a", 0, 0.4318, 0.9341], ["Si", "4a", 0, 0.4351, 0.0902], ["P", "4a", 0, 0.0012, 0.6288], ["P", "4a", 0, 0.1147, 0.3634], ["P", "4a", 0, 0.2307, 0.9099], ["P", "4a", 0, 0.3108, 0.6314], ["P", "4a", 0, 0.3442, 0.1753], ["P", "4a", 0, 0.4598, 0.4072]], "relaxed_in": "MS2", "starting_structure": "a measured one from the Crystallography Open Database", "before_relaxation": {"space_group": "Cmc2_1", "cell": {"a": 3.526, "b": 20.563, "c": 13.666}, "sites": [["Si", "4a", 0, 0.06, 0], ["Si", "4a", 0, 0.1707, 0.0422], ["Si", "4a", 0, 0.2019, 0.6147], ["Si", "4a", 0, 0.2048, 0.443], ["Si", "4a", 0, 0.4326, 0.9279], ["Si", "4a", 0, 0.4358, 0.0994], ["P", "4a", 0, 0.0003, 0.6423], ["P", "4a", 0, 0.1138, 0.3497], ["P", "4a", 0, 0.231, 0.9001], ["P", "4a", 0, 0.3104, 0.6447], ["P", "4a", 0, 0.3445, 0.1928], ["P", "4a", 0, 0.4588, 0.3975]]}}, "values": {"volume_Å3_per_atom": 22.36, "density_g_per_cm3": 2.19, "formation_energy_eV_per_atom": -0.177, "band_gap_eV": 1.96, "least_direct_gap_eV": 2.05, "magnetic_order": "none"}, "measured": ["Measured at an unlisted temperature: a = 3.526 Å, b = 20.563 Å and c = 13.666 Å (Li et al., CrystEngComm, 2017; COD 7229436). The relaxed volume is 8.3% larger. In the measured cell, the relaxed fractional coordinates put every atom within 0.22 Å of its measured place."], "notes_on_the_results": {"notes": ["Relaxed SiP: space group Cmc2_1, 24 atoms in the primitive cell, 22.36 Å³ per atom, 2.19 g/cm³", "Neighbours: Si1, Si2, Si3, Si4, Si5 and Si6 have 3 P at 2.25 to 2.29 Å and 1 Si at 2.33 to 2.34 Å [SiP₃, with angles of 101, 102, 109 and 115°]. P1, P2, P3, P4, P5 and P6 have 3 Si at 2.25 to 2.29 Å.", "The strongest bonds, judged by their lengths, form layers, and the shortest contact between those is P–P at 4.17 Å.", "Formation energy: −0.177 eV per atom, from Si (space group Fd-3m) and black P (space group Cmce; measured enthalpies usually start from red P or else from white P, which lies higher).", "Magnetism: no moments survive from a start with parallel spins.", "Band gap (MS2): 1.96 eV, indirect, from a point near k = (0.08, 0.07, 0) to a point near k = (0.36, 0.89, 0). The least direct gap is 2.05 eV, at a point near k = (0, 0.44, 0). Here k is in the reciprocal axes of the conventional cell."]}, "run_times": {"this_calculation": ["VASP, MS2 single point (24 atoms, 10 k-points, spin-polarised, light settings): 4.2 min on 4 vCPUs (AMD EPYC).", "The learned potential PET-OMat, finite-difference Hessian to precondition DFT's relaxation, 2 runs (24 atoms): 10 to 12 s each on 4 vCPUs (Intel Xeon).", "VASP, MS2 relaxation, 2 runs (24 atoms): 4.5 min (10 k-points, 6 steps) and 5.6 min (40 k-points, 3 steps) on 16 vCPUs (AMD EPYC).", "VASP, MS2 single point with band energies (24 atoms, 20 k-points, bands at 156 k-points): 15 min on 16 vCPUs (AMD EPYC).", "Together these used 6.9 vCPU-hours."]}}